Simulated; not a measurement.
{"formula": "C6H16BrN", "space_group": "P2_1", "property": "band gap", "method": {"name": "HSE06, without phonons or spin–orbit coupling, but for the values that name the coupling", "program": "dft", "known_error": "In our tests on crystals of molecules or rare-gas atoms, HSE06's gap was 2 to 4.6 eV narrower than our G₀W₀'s and 3.8 narrower than one measured band gap, though 0.3 above one edge of absorption."}, "notes": ["HSE06's band edges were sought on its k-mesh, at points where the ground state's bands lie at or near their edges, and where its own levels pointed to a narrower gap. So a place that symmetry doesn't fix is usually taken from those bands, and is only rough.", "The change that spin–orbit coupling makes to the gap is from HSE06 made self-consistent with it.", "Coordinates of k are in the reciprocal axes of the conventional cell."], "values": {"band_gap_eV": 6.49, "gap_type": "indirect", "valence_top_at": "near k = (0.32, 0.44, −0.05)", "conduction_bottom_at": "Γ", "least_direct_gap_eV": 6.52, "least_direct_gap_at": "Γ", "band_gap_with_spin_orbit_eV": 6.35, "valence_top_with_spin_orbit_at": "near k = (0.33, 0.5, −0.08)", "least_direct_gap_with_spin_orbit_eV": 6.43}, "structure": {"cell": {"a": 7.638, "b": 7.928, "c": 7.741, "beta": 116.28}, "sites": [["C", "2a", 0.0908, 0, 0.3418], ["C", "2a", 0.1093, 0.4412, 0.8043], ["C", "2a", 0.2607, 0.4559, 0.7284], ["C", "2a", 0.364, 0.5191, 0.147], ["C", "2a", 0.3845, 0.639, 0.3077], ["C", "2a", 0.3878, 0.3366, 0.2114], ["H", "2a", 0.0825, 0.1289, 0.388], ["H", "2a", 0.0615, 0.527, 0.0326], ["H", "2a", 0.1013, 0.3111, 0.8471], ["H", "2a", 0.1422, 0.9196, 0.4691], ["H", "2a", 0.1564, 0.6739, 0.9422], ["H", "2a", 0.1954, 0.9963, 0.2811], ["H", "2a", 0.2095, 0.3859, 0.5934], ["H", "2a", 0.2785, 0.5878, 0.6982], ["H", "2a", 0.2769, 0.6096, 0.3607], ["H", "2a", 0.2751, 0.3023, 0.2559], ["H", "2a", 0.3806, 0.2488, 0.1], ["H", "2a", 0.3652, 0.7698, 0.2587], ["H", "2a", 0.4029, 0.4062, 0.8288], ["H", "2a", 0.4709, 0.5509, 0.0942], ["H", "2a", 0.4698, 0.8223, 0.6652], ["H", "2a", 0.4699, 0.1259, 0.5734], ["N", "2a", 0.1658, 0.5473, 0.9822], ["Br", "2a", 0.1554, 0.9467, 0.8577]], "relaxed_in": "r²SCAN+rVV10", "starting_structure": "a measured one from the Crystallography Open Database"}, "ground_state": {"method": "r²SCAN+rVV10", "program": "dft", "energy_above_hull_meV_per_atom": 50, "band_gap_eV": 5.67, "magnetic_order": "none"}, "notes_on_the_results": {"notes": ["The remaining notes are on the crystal's structure and ground state.", "Its volume ends 6% smaller than in the measured structure from which it began. The calculation leaves out thermal and zero-point expansion."]}, "run_times": {"this_property": ["HSE06 single point with band energies, 2 runs (48 atoms, bands at 7 k-points): 28 s (12 k-points) and 30 s (20 k-points) on 16 vCPUs (AMD EPYC).", "r²SCAN+SOC single point with band energies (48 atoms, 16 k-points, with a search for the band edges over many further k-points): 24 s on 16 vCPUs (AMD EPYC).", "HSE06+SOC single point with band energies (48 atoms, 12 k-points, bands at 2 k-points): 2.5 min on 16 vCPUs (AMD EPYC).", "r²SCAN single point, 2 runs (48 atoms): 7 s (3×3×3 k-mesh) and 13 s (90 k-points) on 16 vCPUs (AMD EPYC).", "r²SCAN single point with band energies, 3 runs (48 atoms, 3×3×3 k-mesh): from 11 s (bands at 15 k-points) to 15 s (bands at 47 k-points) on 16 vCPUs (AMD EPYC), summing to 38 s.", "Together these used 77 vCPU-minutes."]}}